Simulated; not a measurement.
{"material": "amorphous Ge₄₁S₃₀Te₂₄Se₅", "family": "selector and phase-change alloys", "design": {"base": "Ge", "second": "Se", "second_percent": 5, "third": "S", "third_percent": 30, "fourth": "Te", "fourth_percent": 24}, "nominal_atomic_percent": {"Ge": 41.0, "S": 30.0, "Se": 5.0, "Te": 24.0}, "method": "One cell of this glass, which learned potentials quenched from the melt and DFT then relaxed. One cell's values scatter about the glass's. The melts were cooled under a load, which was chosen to bring six trial glasses near their measured densities. So fast a quench leaves more disorder than a real glass has, and the composition may really crystallise or unmix. VASP then calculated the cells in r²SCAN+rVV10 at one k-point, without spin. A cell counts as relaxed if no force is over 0.15 eV/Å. A learned potential proposes how the ions follow a strain or a field, and directions in which it slides are pinned. That can leave one cell's modulus a fifth too high. The moduli are Voigt's averages, an upper bound. Neighbours are counted within 0.4 Å of the sum of their covalent radii but not across four-membered rings, and their means are over the atoms. The mean bond length averages each kind of bond's median. The formation energy is from the elements' crystals and molecules, whose runs had their own cutoff and k-meshes, with no correction. The electrons' responses are plain r²SCAN's. The spectrum is of independent electrons on a finer mesh, with the empty bands raised by HSE06's shift. Tauc's line is fitted where α is 100,000 to 400,000 per cm. The index is at 1550 nm, from that spectrum alone. The index leaves out the defects' absorption, below the Tauc gap or under 0.25 eV in r²SCAN. A nearly gapless cell's index can be a fifth from the others'.", "check_against_measurements": {"summary": "Against measurements on chalcogenide films and glasses, this method's mean error, and its root-mean-square error in a change, were: density 3% low and 4% (32 cases, and 1 with no value); Young's modulus 14% low and 20% (32 cases); index 7% high and 11% (18 cases); dielectric constant κ 4% high and 24% (8 cases, and 2 with no value); Tauc gap 22% low and 29% (27 cases). Over amorphous materials of all sorts, they were 1% high and 2% for 50 bond lengths, and 1% high and 13% for 53 coordination numbers. Between like materials the Tauc gap did no better than predicting no change. There were too few cases to judge dielectric constant κ. No formation energy or thermal conductivity was compared.", "properties": {"density": {"bar": "met", "least_change_taken_as_resolved": "10%"}, "Young's modulus": {"bar": "missed, with an error in a change of 20%, against a bar of 13% and 44% for predicting no change", "least_change_taken_as_resolved": "22%"}, "refractive index": {"bar": "missed, with an error in a change of 11%, against a bar of 3.5% and 22% for predicting no change", "least_change_taken_as_resolved": "13%"}, "mean bond length": {"bar": "missed, with an error in a change of 2.7% among films, against a bar of 2% and 22% for predicting no change", "least_change_taken_as_resolved": "4%"}, "mean coordination number": {"bar": "missed, with an error in a change of 13% (15% among films), against a bar of 10% and 69% for predicting no change", "least_change_taken_as_resolved": "17%"}}, "failed": {"Tauc gap, between like materials": "an error in a change of 29%, against a bar of 9% and 24% for predicting no change"}}, "atoms_in_the_cell": {"Ge": 41, "S": 30, "Se": 5, "Te": 24}, "density_g_per_cm3": 4.267, "youngs_modulus_gpa": 23.116, "mean_coordination": 2.82, "mean_bond_length_angstrom": 2.434, "formation_energy_ev_per_atom": -0.117, "bulk_modulus_gpa": 18.877, "shear_modulus_gpa": 8.919, "failures": [], "structure_from_the_learned_potential": {"cubic_cell_side_angstrom": 14.213, "positions_angstrom": {"Ge": [[1.583, 5.569, 11.131], [3.297, 9.617, 3.046], [3.387, 5.35, 13.844], [1.268, 1.689, 11.816], [13.059, 6.497, 5.935], [0.264, 12.297, 11.701], [0.793, 14.11, 4.108], [2.234, 5.128, 7.777], [4.911, 3.694, 2.528], [3.892, 13.506, 5.618], [9.968, 13.517, 10.63], [7.155, 4.898, 5.623], [8.625, 3.404, 8.934], [7.786, 10.975, 5.485], [6.725, 11.522, 12.317], [12.021, 13.874, 3.79], [10.574, 3.141, 4.501], [4.437, 2.946, 13.535], [5.258, 7.688, 12.031], [10.648, 6.466, 8.979], [4.89, 11.133, 0.426], [8.449, 1.067, 3.281], [10.138, 10.805, 2.954], [11.08, 11.253, 10.671], [6.835, 13.031, 7.925], [13.227, 8.84, 9.098], [0.973, 7.162, 1.302], [5.86, 8.689, 5.559], [3.115, 5.913, 4.378], [1.204, 9.019, 10.345], [1.832, 1.326, 7.33], [8.183, 8.519, 10.402], [11.3, 7.938, 1.414], [12.078, 6.768, 3.486], [2.939, 7.591, 7.138], [13.696, 1.018, 10.148], [13.641, 10.624, 3.078], [9.119, 5.002, 1.625], [6.702, 4.738, 1.02], [3.5, 12.038, 3.617], [8.501, 0.421, 8.933]], "S": [[6.745, 10.045, 14.023], [10.255, 0.476, 4.819], [8.08, 8.775, 5.337], [13.51, 1.268, 3.202], [2.446, 1.183, 5.003], [5.549, 10.902, 5.918], [7.228, 6.735, 11.288], [8.303, 11.919, 3.524], [14.186, 13.109, 9.646], [11.363, 5.498, 7.061], [5.298, 7.359, 7.198], [11.873, 10.567, 8.68], [7.113, 4.646, 7.925], [8.78, 11.962, 7.15], [12.255, 7.244, 10.294], [9.485, 9.242, 1.534], [9.118, 7.981, 8.429], [7.512, 1.981, 10.241], [1.722, 12.874, 2.5], [3.065, 8.696, 9.191], [3.092, 9.844, 0.81], [12.596, 11.303, 12.323], [1.91, 10.812, 11.524], [4.721, 12.453, 12.864], [9.875, 1.895, 7.876], [13.867, 8.337, 6.987], [0.514, 5.196, 9.22], [0.996, 7.531, 12.036], [2.966, 4.833, 2.268], [8.277, 2.822, 4.958]], "Se": [[5.168, 8.173, 3.336], [3.346, 2.945, 8.137], [5.472, 6.68, 0.277], [10.026, 4.681, 10.375], [5.413, 12.44, 2.335]], "Te": [[11.538, 1.162, 11.587], [11.57, 12.563, 1.624], [6.371, 10.375, 10.005], [6.219, 0.346, 5.7], [13.389, 9.134, 0.564], [1.169, 8.394, 3.825], [4.166, 5.381, 10.948], [13.515, 12.577, 5.551], [10.269, 2.65, 1.732], [13.576, 5.136, 2.149], [9.674, 5.945, 4.006], [4.332, 1.428, 1.489], [0.858, 14.002, 13.549], [13.556, 1.946, 7.717], [3.826, 1.584, 11.394], [0.809, 4.641, 5.557], [4.741, 3.696, 5.128], [7.042, 3.172, 13.249], [2.631, 13.097, 7.863], [9.824, 9.492, 12.117], [11.571, 9.737, 4.774], [0.467, 3.916, 12.88], [10.293, 6.259, 13.903], [8.514, 13.372, 12.779]]}}, "structure_relaxed_by_dft": {"cubic_cell_side_angstrom": 14.225, "positions_angstrom": {"Ge": [[1.438, 5.362, 11.321], [3.416, 9.722, 3.082], [3.19, 5.292, 0.065], [1.164, 1.61, 11.958], [12.958, 6.409, 5.94], [0.124, 12.164, 11.65], [1.069, 14.186, 3.882], [1.842, 4.949, 7.978], [5.244, 3.789, 2.699], [4.086, 13.649, 5.55], [10.023, 13.513, 10.451], [7.213, 5.81, 6.652], [8.388, 3.459, 9.14], [7.955, 11.04, 5.639], [6.68, 11.433, 12.11], [12.245, 14.004, 3.667], [10.534, 3.266, 4.178], [4.364, 2.908, 13.791], [5.014, 7.58, 12.076], [10.605, 6.365, 9.045], [4.977, 11.017, 0.324], [8.786, 1.075, 2.819], [10.232, 10.942, 2.925], [11.002, 11.178, 10.401], [6.773, 13.096, 7.984], [13.224, 8.751, 9.248], [0.983, 7.308, 1.466], [6.033, 8.737, 5.531], [3.151, 6.027, 4.39], [1.123, 8.926, 10.543], [1.819, 1.264, 7.273], [7.959, 8.39, 10.334], [11.262, 8.09, 1.305], [11.88, 7.056, 3.489], [2.382, 7.432, 7.293], [13.727, 0.997, 10.134], [13.845, 10.766, 2.923], [9.214, 5.095, 1.454], [6.76, 4.867, 0.987], [3.814, 12.13, 3.548], [8.452, 0.475, 8.888]], "S": [[6.746, 9.883, 13.762], [10.506, 0.725, 4.615], [8.257, 8.869, 5.238], [13.782, 1.307, 2.964], [2.602, 1.251, 4.97], [5.685, 10.924, 5.938], [7.077, 6.696, 11.428], [8.644, 12.195, 3.85], [14.139, 13.062, 9.62], [11.36, 5.338, 7.19], [5.53, 7.437, 7.237], [11.896, 10.368, 8.476], [6.595, 4.557, 8.481], [8.809, 11.974, 7.406], [12.145, 7.204, 10.412], [9.475, 9.466, 1.47], [8.963, 7.749, 8.39], [7.558, 1.866, 10.446], [2.086, 12.987, 2.315], [2.862, 8.618, 9.201], [3.156, 9.8, 0.834], [12.544, 10.918, 12.031], [1.853, 10.742, 11.628], [4.721, 12.386, 12.816], [9.469, 2.131, 7.69], [14.113, 7.997, 7.266], [0.23, 4.698, 9.56], [0.88, 7.39, 12.183], [3.1, 4.605, 2.418], [8.232, 2.871, 4.19]], "Se": [[5.193, 8.116, 3.385], [3.209, 2.901, 8.199], [5.329, 6.708, 0.338], [9.94, 4.644, 10.496], [5.765, 12.211, 2.213]], "Te": [[11.504, 1.207, 11.472], [11.621, 12.655, 1.52], [6.213, 10.263, 9.821], [6.407, 0.454, 5.751], [13.486, 9.238, 0.546], [1.232, 8.65, 3.968], [3.981, 5.231, 10.997], [13.802, 12.714, 5.412], [10.511, 2.797, 1.343], [13.516, 5.38, 2.285], [9.487, 6.065, 3.867], [4.863, 1.403, 1.797], [0.483, 13.858, 13.561], [13.51, 1.779, 7.634], [3.728, 1.44, 11.708], [0.689, 4.591, 5.556], [5.127, 4.252, 5.247], [6.924, 3.262, 13.235], [2.691, 13.033, 7.696], [9.655, 9.5, 11.913], [11.84, 9.743, 4.598], [0.402, 3.782, 13.196], [10.252, 6.493, 13.754], [8.47, 13.281, 12.566]]}}, "run_times": ["melt and quench on a learned NEP in LAMMPS, and an anneal on PET-MAD-S 1.6, 6 runs (100 atoms): 1,026 to 1,869 s each on 4 vCPUs (AMD EPYC).", "r²SCAN+rVV10 relaxation in VASP, 6 runs (100 atoms): 342 to 1,278 s each on 16 vCPUs (AMD EPYC, Intel Xeon).", "r²SCAN response to a field in VASP, 4 runs (100 atoms): 1,007 to 3,264 s each on 16 vCPUs (AMD EPYC, Intel Xeon).", "r²SCAN+rVV10 force constants in VASP, 4 runs (100 atoms): 396 to 720 s each on 16 vCPUs (AMD EPYC, Intel Xeon).", "r²SCAN+rVV10 elastic constants in VASP, 6 runs (100 atoms): 601 to 1,367 s each on 16 vCPUs (AMD EPYC, Intel Xeon).", "HSE06 levels in VASP, 4 runs (100 atoms): 120 to 272 s each on 16 vCPUs (AMD EPYC, Intel Xeon).", "r²SCAN optical spectrum in VASP, 4 runs (100 atoms): 350 to 731 s each on 16 vCPUs (AMD EPYC, Intel Xeon)."]}